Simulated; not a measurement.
{"formula": "Ti5MoPd4", "space_group": "P4/mmm", "property": "Bader charges", "method": {"name": "r²SCAN, with Bader's analysis of the density", "program": "our DFT code", "known_error": "In our tests on over 100 crystals, our DFT code's and VASP's mean charges of an element differed by 0.01 e in the median, and by about 0.3 e at most, in perchlorates, where our DFT code's match a calculation with all the electrons."}, "notes": ["Sites are numbered by element in the order of the structure's list, and are given only where an element's atoms differ by 0.05 e or more.", "A Bader charge is not an oxidation state: in a salt it's usually smaller, and in an alloy it also counts how the atoms share the space.", "Our own script averages the atoms' charges, and gives any maximum of the density on a bond between two like atoms of a non-metal or metalloid to those atoms.", "Electrons between the atoms, as in an electride, count as an atom's unless the density has a maximum there.", "The remaining notes are on the crystal's structure and ground state.", "r²SCAN can give a metal moments that are too large, or that the real one lacks, and can choose the wrong order."], "caution": "The crystal's structure or ground state is in some doubt; see the notes after the results.", "structure": {"cell": {"a": 3.257, "c": 14.785}, "sites": [["Ti", "1a", 0, 0, 0], ["Ti", "2g", 0, 0, 0.1973], ["Ti", "2g", 0, 0, 0.4028], ["Mo", "1d", 0.5, 0.5, 0.5], ["Pd", "2h", 0.5, 0.5, 0.0981], ["Pd", "2h", 0.5, 0.5, 0.293]], "relaxed_in": "r²SCAN", "starting_structure": "a calculated one from the Alexandria database"}, "values": {"mean_charges_e": {"Ti": 1.32, "Mo": -1.09, "Pd": -1.37}, "charges_of_unlike_sites_e": {"Ti1": 1.39, "Ti2": 1.39, "Ti3": 1.21}, "mean_basin_volumes_Å3": {"Ti": 10.5, "Mo": 21.1, "Pd": 20.8}}, "ground_state": {"method": "r²SCAN", "program": "our DFT code", "energy_above_hull_meV_per_atom": 54, "magnetic_order": "antiferromagnetic"}, "notes_on_the_results": {"notes": ["The remaining notes are on the crystal's structure and ground state.", "In its magnetic order, a distortion strains the crystal by up to 0.4%, which is averaged out in the structure that is given."]}, "run_times": {"this_property": ["Our DFT code, r²SCAN single point with Bader charges (20 atoms, 288 k-points, spin-polarised): 57 s on 16 vCPUs (AMD EPYC)."]}}